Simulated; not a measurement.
{"formula": "BaPdAuGa2", "space_group": "P4/nmm", "property": "plasma frequency and Fermi velocity", "method": {"name": "r²SCAN", "program": "The DFT code and BoltzTraP2 26.3.1", "known_error": "In our tests on 28 metals, its plasma frequencies missed the measured ones by 13% in the median and were mostly too high, most of all in the magnets Fe and FeSn, at 1.7 and 2.6 times the measured."}, "notes": ["BoltzTraP2 interpolated the bands from 600 irreducible k-points. The sums over the Fermi surface are at 300 K, without spin–orbit coupling. The plasma frequency is Drude's, unscreened. All electrons are taken to have one mean free path λ, which isn't calculated. Correlations that make electrons heavier are left out."], "values": {"plasma_frequency_eV": 4.31, "rms_fermi_velocity_1e5_m_per_s": 5.17, "resistivity_times_mean_free_path_1e-16_ohm_m2": 14.9, "lowest_plasma_frequency_eV": 3.25, "highest_plasma_frequency_eV": 4.75, "resistivity_times_mean_free_path_along_best_axis_1e-16_ohm_m2": 12.1, "resistivity_times_mean_free_path_along_worst_axis_1e-16_ohm_m2": 27.8}, "structure": {"origin_choice": 2, "cell": {"a": 4.603, "c": 10.409}, "sites": [["Ba", "2c", 0.25, 0.25, 0.2525], ["Pd", "2c", 0.25, 0.25, 0.6176], ["Au", "2a", 0.75, 0.25, 0], ["Ga", "2b", 0.75, 0.25, 0.5], ["Ga", "2c", 0.25, 0.25, 0.8703]], "relaxed_in": "r²SCAN", "starting_structure": "a calculated one from the Open Quantum Materials Database"}, "ground_state": {"method": "r²SCAN", "program": "dft", "energy_above_hull_meV_per_atom": 62, "magnetic_order": "none"}, "notes_on_the_results": {"notes": ["The plasma frequency is 4.75 eV in the ab plane and 3.25 along c, with a root mean square of 4.31. On their own k-mesh, these sums have 0.59 states per eV and atom at the Fermi level.", "The resistivity times λ is 12.1 × 10⁻¹⁶ Ω m² in the ab plane and 27.8 along c, with a harmonic mean of 14.9."]}, "run_times": {"this_property": ["r²SCAN single point with band energies (10 atoms, 196 k-points, bands at 42 k-points): 45 s on 4 vCPUs (Intel Xeon).", "r²SCAN single point with band energies, 6 runs (10 atoms, 196 k-points): from 10 s (bands at 234 k-points) to 39 s (bands at 320 k-points) on 16 vCPUs, summing to 2.2 min.", "BoltzTraP2, band interpolation and Boltzmann transport, 4 runs (10 atoms, 8 bands): from 4 s (42 irreducible k-points) to 7 s (600 irreducible k-points) on 4 vCPUs (Intel Xeon), summing to 22 s.", "Together these used 39 vCPU-minutes."]}}